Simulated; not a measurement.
{"formula": "Zn2TeSe", "space_group": "Cm", "property": "point defect", "of": {"defect": "F on Te's site", "site": ["Te", "2a", 0.4301, 0, 0.8009]}, "method": {"name": "DD-RSH-CAM supercell at one k-point, with the atoms held where r²SCAN+rVV10 left them after a search in PBEsol, and corrected for its size", "program": "VASP 6.6.1, with our DFT code for the band gap and the permittivities, and pydefect 0.10.1 for the correction", "known_error": "Seventeen donors' levels were 0.19 eV from measured ones on average, but the six deeper than 0.1 eV were 0.4 off and the worst 1.7."}, "notes": ["Charges from +1 to −1 were calculated, in a supercell of 48 atoms whose images lie 11.0 Å apart. There, at one mean-value k-point, away from Γ, VASP relaxed 13 defect structures with PBEsol, and then, with r²SCAN+rVV10, the best at each charge that the defect held. A relaxation stops, often at its first step in the second functional, once it is predicted to gain under 4 meV more in the first or 8 meV in the second, and that gain is counted. One that runs out of steps may have up to 50 meV left. The size correction (after Kumagai and Oba) uses a static permittivity of 9.9 to 10.1 by axis. Of two sites it is on the one that is lowest at a charge of +1, by 0.04 eV in PBEsol. Its other charges were started only there, and on another site its levels may differ.", "Only the nearest neighbours are listed, so longer bonds may be left out.", "The remaining notes are on the crystal's structure and ground state.", "The gap in r²SCAN+rVV10 is typically 20 to 30% too narrow, by our tests.", "With spin–orbit coupling a gap in r²SCAN+rVV10 is usually too narrow, so it needn't be nearer the real one than the gap without."], "caution": "Some of these results are doubtful; see the notes after them.", "values": {"host_band_gap_eV": 2.59, "stable_charges": [1, -1], "transition_levels": [{"charges": "+1/-1", "above_valence_band_eV": 1.78, "below_conduction_band_eV": 0.81}]}, "structure": {"cell": {"a": 13.736, "b": 4.154, "c": 7.17, "beta": 100.22}, "sites": [["Zn", "2a", 0, 0, 0], ["Zn", "2a", 0.2363, 0, 0.7482], ["Zn", "2a", 0.4827, 0, 0.4668], ["Zn", "2a", 0.7463, 0, 0.2215], ["Te", "2a", 0.4301, 0, 0.8009], ["Te", "2a", 0.6761, 0, 0.54], ["Se", "2a", 0.1819, 0, 0.0543], ["Se", "2a", 0.9276, 0, 0.2906]], "relaxed_in": "r²SCAN+rVV10", "starting_structure": "a calculated one from the Alexandria database"}, "ground_state": {"method": "r²SCAN+rVV10", "program": "our DFT code", "energy_above_hull_meV_per_atom": 18, "magnetic_order": "none"}, "notes_on_the_results": {"notes": ["VASP then ran DD-RSH-CAM on three of the defect's structures and on the perfect cell, with the atoms held. Those are the states that were stable in r²SCAN or might become so, and the hybrid hasn't tested any other charge. The valence-band top is the perfect cell's highest level, moved by r²SCAN's step from its k-point to the true top, and the gap of 2.6 eV is DD-RSH-CAM's by our DFT code. These values leave out spin–orbit coupling, which narrows the ground state's gap by 0.17 eV. DD-RSH-CAM's share of exact exchange falls from 100% at short range to 14% at long range, which is the inverse of the crystal's electronic permittivity, and is half way between at 0.4 Å.", "As the Fermi level rises through the gap, the defect's charge goes from +1 to −1. (+1/−1) lies 1.78 eV above the valence-band top and 0.81 eV below the conduction-band bottom. It takes more than one electron at once (negative U), and there the charge 0 lies 0.42 eV higher.", "Counting from the valence-band top, the study from r²SCAN+rVV10's energies, in HSE06's gap of 2.1 eV, has (+1/−1) at 1.35 eV. That puts (+1/−1) 0.76 eV below HSE06's conduction-band bottom.", "At a charge of +1, it has 2 Zn at 2.00 Å, where Te had 4 Zn at 2.61 Å (of which 2 Zn are now 3.65 to 3.67 Å away), and lies 0.8 Å off the site. At a charge of −1, it has 2 Zn at 1.99 Å, where Te had 4 Zn at 2.61 Å (of which 2 Zn are now 2.85 to 3.21 Å away), and lies 1.1 Å off the site, and one Zn atom has moved 1.4 Å off its site.", "Another form of this crystal is 4 meV per atom lower, so this one may be unstable to a distortion that this supercell can't hold."]}, "run_times": {"this_property": ["Our DFT code, r²SCAN DFPT permittivity and Born charges with their ground state (8 atoms, 80 k-points, 480-point k-mesh for the density and further k-points of its own for the field's response): 91 s on 16 vCPUs (AMD EPYC).", "Our DFT code, RPA@r²SCAN dielectric matrix at one q-point with its ground state (8 atoms, 4 k-points, 840 empty bands, 150 eV screening cutoff): 21 s on 16 vCPUs (AMD EPYC).", "Our DFT code, DD-RSH-CAM single point (8 atoms, 64 k-points): 2.0 min on 16 vCPUs (AMD EPYC).", "Our DFT code, DD-RSH-CAM's screened stand-in single point with band energies (8 atoms, 64 k-points, bands at 1 k-point): 2.3 min on 16 vCPUs (AMD EPYC).", "Our DFT code, r²SCAN single point, 2 runs (8 atoms): 9 s (60 k-points) and 20 s (192 k-points) on 4 vCPUs (AMD EPYC).", "Our DFT code, r²SCAN single point with band energies, 4 runs (8 atoms): from 11 s (60 k-points, bands at 15 k-points) to 27 s (60 k-points, bands at 108 k-points) on 4 vCPUs (AMD EPYC), summing to 63 s.", "Our DFT code, HSE06 single point with band energies (8 atoms, 64 k-points, bands at 1 k-point): 72 s on 16 vCPUs (AMD EPYC).", "Our DFT code, r²SCAN DFPT Γ-point phonons, permittivity and Born charges with their ground state (8 atoms, 80 k-points, 480-point k-mesh for the density and further k-points of its own for the field's response): 2.2 min on 16 vCPUs (AMD EPYC).", "pydefect, finite-size charge corrections, 14 runs: 2 to 3 s each on 4 vCPUs, summing to 29 s.", "Its runs, timed or not, include those on the perfect crystal, and the semilocal search for the defect's structures."]}}